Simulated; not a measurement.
{"formula": "LiFePO4", "space_group": "Pnma", "property": "relaxed structure and ground state", "method": {"name": "PBE", "program": "VASP 6.6.1", "in_general": "The crystal is relaxed with density functional theory in VASP, a plane-wave PAW code, using PBE, a GGA functional, with spin. DFT starts from a learned potential's guess (PET-MAD or PET-OMat) where that lies near the starting structure, and from the starting structure too where the guess goes far. A few collinear magnetic orders are tried wherever a moment survives, and the relaxation keeps the starting symmetry unless such an order lowers it. All this is at 0 K, for perfectly ordered crystals, without zero-point energy, spin–orbit coupling, a Hubbard U or long-range dispersion forces. VASP gives the energies, forces and stresses, and our own optimiser moves the atoms and the cell, with the stress corrected for the finite cutoff."}, "values": {"volume_Å3_per_atom": 10.62, "density_g_per_cm3": 3.52, "formation_energy_eV_per_atom": -1.932, "band_gap_eV": 0.52, "least_direct_gap_eV": 0.52, "magnetic_order": "antiferromagnetic", "net_spin_moment_μB_per_formula_unit": 0.0, "largest_atomic_spin_moment_μB": 3.31}, "structure": {"cell": {"a": 10.406, "b": 6.043, "c": 4.731}, "sites": [["Li", "4a", 0, 0, 0], ["Fe", "4c", 0.2169, 0.25, 0.4773], ["P", "4c", 0.404, 0.25, 0.9231], ["O", "4c", 0.0414, 0.25, 0.7066], ["O", "4c", 0.4043, 0.25, 0.2478], ["O", "8d", 0.1679, 0.5453, 0.2908]], "relaxed_in": "PBE", "starting_structure": "a measured one from the Crystallography Open Database", "before_relaxation": {"space_group": "Pnma", "cell": {"a": 10.336, "b": 6.006, "c": 4.693}, "sites": [["Li", "4a", 0, 0, 0], ["Fe", "4c", 0.2178, 0.25, 0.4749], ["P", "4c", 0.4051, 0.25, 0.9184], ["O", "4c", 0.0426, 0.25, 0.7055], ["O", "4c", 0.4029, 0.25, 0.2431], ["O", "8d", 0.1657, 0.5468, 0.285]]}}, "measured": ["Measured at 293 K: a = 10.336 Å, b = 6.006 Å and c = 4.693 Å (Janssen et al., Chemistry of Materials, 2013; COD 4001845). The relaxed volume is 2.1% larger. In the measured cell, the relaxed fractional coordinates put every atom within 0.04 Å of its measured place."], "notes_on_the_results": {"notes": ["Relaxed LiFePO₄: space group Pnma, 28 atoms in the primitive cell, 10.62 Å³ per atom, 3.52 g/cm³", "Neighbours: Li has 6 O (2 at 2.10, 2 at 2.17 and 2 at 2.24 Å) [LiO₆ octahedron, angles 70 to 110°]. Fe has 6 O at 2.06 to 2.27 Å [FeO₆ octahedron, uneven bonds, angles 66 to 121°]. P has 4 O (1 at 1.54, 1 at 1.56 and 2 at 1.57 Å). O1 has 1 P at 1.56 Å, 2 Li at 2.10 Å and 1 Fe at 2.12 Å. O2 has 1 P at 1.54 Å, 2 Li at 2.17 Å and 1 Fe at 2.23 Å. O3 has 1 P at 1.57 Å, 2 Fe at 2.06 and 2.27 Å and 1 Li at 2.24 Å. The shortest Li–Li distance is 3.02 Å, Li–Fe 3.31 Å and Fe–Fe 3.90 Å.", "Formation energy: −1.932 eV per atom, from bcc Li (space group Im-3m), ferromagnetic bcc Fe (space group Im-3m), black P (space group Cmce; measured enthalpies usually start from red P or else from white P, which lies higher) and O₂ molecules.", "Magnetism: antiferromagnetic, with no net moment. Spins are opposed in all of the Fe–Fe pairs at 3.90 Å and in none at 4.73 Å. The spins form alternating (010) layers, 3.0 Å apart. The moments within atomic spheres, whose radii are about 0.4 of each atom's shortest bond and so grow with it, are Fe ±3.31 μB.", "This is the lowest state found from 14 collinear starts. On the structure relaxed from parallel spins, rougher runs with fewer k-points give the states these energies in meV per Fe, by the share of Fe–Fe pairs that are opposed: this order (all at 3.90 Å, all at 5.45 Å and none at 5.64 Å), −27; half at 3.90 Å, half at 5.45 Å and half at 5.64 Å, −23; half at 3.90 Å, half at 5.45 Å and none at 5.64 Å, −23; half at 3.90 Å, half at 5.45 Å and all at 5.64 Å, −22; parallel, 0. With each relaxed and with the full k-points, this state lies 27 meV per Fe below parallel spins. The list leaves out further states, from −19.7 up.", "Band gap (PBE): 0.52 eV, direct, at the zone-boundary point k = (0, 0.5, 0.5). Here k is in the reciprocal axes of the conventional cell."]}, "run_times": {"this_calculation": ["The learned potential PET-OMat, first guess at the structure, which DFT may not use (28 atoms): 9 s on 4 vCPUs (Intel Xeon).", "VASP, PBE single point, 19 runs: from 61 s (28 atoms, 36 k-points, light settings) to 13 min (56 atoms, 16 k-points, spin-polarised, light settings) on 32 vCPUs, summing to 1.8 h.", "The learned potential PET-OMat, finite-difference Hessian to precondition DFT's relaxation, 2 runs (28 atoms): 14 to 15 s each on 4 vCPUs (Intel Xeon).", "VASP, PBE relaxation, 2 runs (28 atoms, 36 k-points, spin-polarised): 6.1 min (4 steps) and 6.4 min (2 steps) on 32 vCPUs.", "VASP, PBE single point with band energies (28 atoms, 105 k-points, bands at 140 k-points, spin-polarised): 16 min on 32 vCPUs (Intel Xeon).", "Together these used 74 vCPU-hours."]}}